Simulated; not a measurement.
{"formula": "Ba4Nb2O9", "space_group": "P6_3/m", "property": "point defect", "of": {"defect": "Tm on Ba's site", "site": ["Ba", "4f", "1/3", "2/3", 0.1351]}, "method": {"name": "HSE06 supercell at one k-point, with the atoms held where r²SCAN left them after a search in PBEsol, and corrected for its size, with the 4f electrons of Tm held in the core, as many as Tm³⁺ has", "program": "VASP 6.6.1, with our DFT code for the band gap and the permittivities, and pydefect 0.10.1 for the correction", "known_error": "This sort of defect wasn't checked systematically, but donors' levels deeper than 0.1 eV were 0.3 eV from measured ones on average, and anion vacancies' 0.5 eV; any level at which the 4f shell of Tm gains or loses an electron is missing, and so is any charge that needs one."}, "notes": ["The 4f electrons of Tm are held in the core, so any band edge, level or trapping that they would bring is left out.", "The remaining notes are on the crystal's structure and ground state.", "In a wide-gap oxide of Ti, V, Nb, Ta, Mo or W, the gap in r²SCAN is typically 0 to 15% below the measured edge of absorption, by our tests."], "caution": "Some of these results are doubtful; see the notes after them.", "values": {"host_band_gap_eV": 5.16, "stable_charges": [1, 0, -1], "transition_levels": [{"charges": "+1/0", "above_valence_band_eV": 4.23, "below_conduction_band_eV": 0.93}, {"charges": "0/-1", "above_valence_band_eV": 4.45, "below_conduction_band_eV": 0.71}]}, "structure": {"cell": {"a": 6.089, "c": 16.547}, "sites": [["Ba", "2a", 0, 0, 0.25], ["Ba", "2b", 0, 0, 0], ["Ba", "4f", "1/3", "2/3", 0.1351], ["Nb", "4f", "1/3", "2/3", 0.6591], ["O", "6h", 0.4733, 0.0431, 0.25], ["O", "12i", 0.1101, 0.3553, 0.6088]], "relaxed_in": "r²SCAN", "starting_structure": "a calculated one from the Materials Project"}, "ground_state": {"method": "r²SCAN", "program": "our DFT code", "energy_above_hull_meV_per_atom": 0, "magnetic_order": "none"}, "notes_on_the_results": {"notes": ["Charges from +1 to −1 were calculated, in a supercell of 90 atoms whose images lie 10.5 Å apart. There, at one mean-value k-point, away from Γ, VASP relaxed eleven defect structures with PBEsol, and then, with r²SCAN, the best at each charge that the defect held. A relaxation stops, often at its first step in the second functional, once it is predicted to gain under 4 meV more in the first or 8 meV in the second, and that gain is counted. One that runs out of steps may have up to 50 meV left. The size correction (after Kumagai and Oba) uses a static permittivity of 13 to 21 by axis. Of three sites it is on the one that is lowest at a charge of +1, by 0.01 and 1.07 eV in PBEsol. Its other charges were started only there, and on another site its levels may differ.", "VASP then ran HSE06 on four of the defect's structures and on the perfect cell, with the atoms held. Those are the states that were stable in r²SCAN or might become so, and the hybrid hasn't tested any other charge. The valence-band top is the perfect cell's highest level, moved by r²SCAN's step from its k-point to the true top, and the gap of 5.2 eV is HSE06's by our DFT code.", "As the Fermi level rises through the gap, the defect's charge goes from +1 to 0, then −1. (+1/0) lies 4.23 eV above the valence-band top and 0.93 eV below the conduction-band bottom. (0/−1) lies 4.45 eV above the valence-band top and 0.71 eV below the conduction-band bottom.", "Counting from the valence-band top, the study from r²SCAN's energies, in the same gap, has (+1/0) at 4.00 eV; (0/−1) unsettled at 4.63 eV. That study's energy at a charge of 0 isn't plain r²SCAN's, whose self-interaction tends to spread a carrier. The trapped electron's energy is taken from its orbital, as calculated in the same structure without that carrier.", "At a charge of +1, it has 6 O at 2.26 Å, where Ba had 6 O at 2.67 to 2.76 Å, and lies 0.6 Å off the site. At a charge of 0, with one unpaired electron and 79% of the atoms' spin on two Nb, it has 6 O at 2.22 to 2.30 Å, where Ba had 6 O at 2.67 to 2.76 Å, and lies 0.6 Å off the site. At a charge of −1, it has 6 O at 2.19 to 2.35 Å, where Ba had 6 O at 2.67 to 2.76 Å, and lies 0.6 Å off the site.", "With self-interaction taken out, the study in r²SCAN traps an electron 1.16 eV from the conduction-band bottom, at a charge of 0. Methods can differ by half an eV or more on such a carrier, even on one structure.", "Places off the site weren't searched at a charge of +1, and so small an ion may lie lower at one. Only the nearest neighbours are listed, so longer bonds may be left out.", "The charge 0 is stable by only 0.11 eV, which is within this method's error, so it may not be stable at all. In the study in r²SCAN, the last electron at a charge of −1 is bound hardly more deeply, if at all, than one that traps itself in the perfect crystal, which gains 0.71 eV with its self-interaction avoided. So it may belong or pass to the host, and that charge may not be stable. In such a compound of Nb, HSE06's gap may be too wide as well as too narrow, and the levels' depths err with it."]}, "run_times": {"this_property": ["Our DFT code, r²SCAN single point (30 atoms, 32 k-points): 15 s on 4 vCPUs (AMD EPYC).", "Our DFT code, HSE06 single point with band energies (30 atoms, 18 k-points, bands at 1 k-point): 1.8 min on 16 vCPUs (AMD EPYC).", "Our DFT code, r²SCAN single point with band energies (30 atoms, 50 k-points, bands at 4 k-points): 17 s on 4 vCPUs (AMD EPYC).", "Our DFT code, r²SCAN DFPT Γ-point phonons, permittivity and Born charges with their ground state (30 atoms, 32 k-points, further k-points of its own for the field's response): 1.8 min on 16 vCPUs (AMD EPYC).", "pydefect, finite-size charge corrections, 17 runs: 2 to 4 s each on 4 vCPUs, summing to 48 s.", "Its runs, timed or not, include those on the perfect crystal, and the semilocal search for the defect's structures."]}}